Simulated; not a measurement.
{"formula": "CaN2Br2", "space_group": "C2/m", "property": "spin–orbit splittings at the band edges", "method": {"name": "r²SCAN with spin–orbit coupling", "program": "dft", "known_error": "In our tests on 11 semiconductors with no atom heavier than tellurium, r²SCAN's split-off energies were typically 5% under the measured ones (in Carrier and Wei, arXiv:cond-mat/0403409), while its gaps are usually too narrow, and its spin splittings have had only one test against measurement (Sakano et al., arXiv:1205.3005)."}, "notes": ["The bands, and so the gap, were made self-consistent with spin–orbit coupling, with no atom moved.", "The crystal has an inversion, which with time reversal keeps every level twofold, so no band's spins are split.", "Coordinates of k are in the reciprocal axes of the conventional cell.", "The remaining notes are on the crystal's structure and ground state.", "The gap in r²SCAN+rVV10 is typically 20 to 30% too narrow, by our tests."], "structure": {"cell": {"a": 7.282, "b": 4.215, "c": 9.461, "beta": 99.42}, "sites": [["Ca", "2a", 0, 0, 0], ["N", "4i", 0.0582, 0, 0.47], ["Br", "4i", 0.3691, 0, 0.1679]], "relaxed_in": "r²SCAN+rVV10", "starting_structure": "a calculated one from the Alexandria database"}, "values": {"r²SCAN_gap_without_the_coupling_eV": 5.45, "r²SCAN_gap_with_the_coupling_eV": 5.29, "valence_top_at": "Γ", "conduction_bottom_at": "zone-boundary point k = (0.5, 0.5, 0)", "valence_spin_splitting_meV": 0, "valence_spin_splitting_coefficient_α_eV_Å": 0, "conduction_spin_splitting_meV": 0, "conduction_spin_splitting_coefficient_α_eV_Å": 0}, "ground_state": {"method": "r²SCAN+rVV10", "program": "dft", "energy_above_hull_meV_per_atom": 9, "magnetic_order": "none"}, "notes_on_the_results": {"notes": ["Without the coupling, neither edge is a threefold level that lies clear of the other bands, so no split-off energy is given."]}, "run_times": {"this_property": ["r²SCAN single point, 2 runs (5 atoms): 6 s (72 k-points) and 13 s (300 k-points) on 4 vCPUs (Intel Xeon).", "r²SCAN single point with band energies, 3 runs (5 atoms, 72 k-points): from 7 s (bands at 26 k-points) to 17 s (bands at 133 k-points) on 4 vCPUs (Intel Xeon), summing to 34 s.", "r²SCAN+SOC single point with band energies (5 atoms, 72 k-points, with a search for the band edges over many further k-points): 10 s on 16 vCPUs (Intel Xeon).", "Together these used 6.2 vCPU-minutes."]}}